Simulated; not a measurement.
{"formula": "ZnRuSbO6", "space_group": "P4_2nm", "property": "electronic permittivity and Born charges", "method": {"name": "HSE06 perturbation theory, with the ions held, on the structure from r²SCAN, in its magnetic order", "program": "dft", "known_error": "In our tests of HSE06 on 15 magnetic insulators, beside four in which it gave no value or didn't finish, the electronic permittivity was typically 6% from the measured one, and no crystal's mean error was much over 10%, except in two compounds of Eu, whose values were 20 and 51% too high, but no tested crystal had a moment on a 4d or 5d metal."}, "notes": ["The indices and the reflectance, at normal incidence, hold well below the gap and above the vibrations, and the polarisability is by Clausius and Mossotti's relation. A single permittivity is a mean over directions, and the single index and the reflectance follow from the mean electronic permittivity. The principal indices are listed lowest first, and the birefringence is their spread.", "Tensors have x along a and y in the plane of a and b, and a Born tensor is that of the atom at its site's listed position, with a row for each direction of the field. An element's sites are numbered in the structure's order.", "The structure's stability wasn't tested in HSE06.", "The values leave out spin–orbit coupling.", "The remaining notes are on the crystal's structure and ground state.", "The magnetic orders were compared without spin–orbit coupling, which is strong on Ru, and can change which is lowest.", "r²SCAN can choose the wrong magnetic order, or give one to a crystal that really has none."], "caution": "Some of these results are doubtful; see the notes after them.", "values": {"electronic_permittivity": 6.11, "refractive_index": 2.47, "principal_refractive_indices": [2.404, 2.404, 2.605], "birefringence": 0.202, "reflectance_below_the_gap": 0.18, "electronic_polarisability_Å3_per_formula_unit": 14.9, "electronic_permittivity_tensor": [[5.78, 0, 0], [0, 5.78, 0], [0, 0, 6.79]], "born_charges_e": [{"site": "Zn", "mean": 2.68, "tensor": [[2.56, -0.34, 0], [-0.34, 2.56, 0], [0, 0, 2.91]]}, {"site": "Ru", "mean": 6.7, "tensor": [[6.32, -0.89, 0], [-0.89, 6.32, 0], [0, 0, 7.44]]}, {"site": "Sb", "mean": 5.94, "tensor": [[5.8, -0.87, 0], [-0.87, 5.8, 0], [0, 0, 6.21]]}, {"site": "O1", "mean": -2.37, "tensor": [[-1.76, -0.54, -0.87], [-0.54, -1.76, -0.87], [-0.64, -0.64, -3.59]]}, {"site": "O2", "mean": -2.67, "tensor": [[-2.47, -1.2, 1.04], [-1.2, -2.47, 1.04], [1.15, 1.15, -3.07]]}, {"site": "O3", "mean": -2.61, "tensor": [[-3.11, -1.84, -0.48], [-1.84, -3.11, -0.48], [-0.21, -0.21, -1.62]]}]}, "structure": {"cell": {"a": 4.646, "c": 9.203}, "sites": [["Zn", "2a", 0, 0, 0], ["Ru", "2a", 0, 0, 0.3325], ["Sb", "2a", 0, 0, 0.6696], ["O", "4c", 0.1876, 0.1876, 0.4984], ["O", "4c", 0.1974, 0.1974, 0.176], ["O", "4c", 0.202, 0.202, 0.829]], "relaxed_in": "r²SCAN", "starting_structure": "a calculated one from the Alexandria database"}, "ground_state": {"method": "r²SCAN", "program": "dft", "energy_above_hull_meV_per_atom": 37, "magnetic_order": "antiferromagnetic"}, "notes_on_the_results": {"notes": ["Where the gap without exact exchange is narrow or closed, as it is here, HSE06's electronic permittivity can be far off.", "The remaining notes are on the crystal's structure and ground state.", "Without a U, the gap in r²SCAN of a compound with moments on an open d shell can be several times too narrow."]}, "run_times": {"this_property": ["HSE06 single point (36 atoms, 32 k-points, spin-polarised): 3.5 min on 16 vCPUs (Intel Xeon).", "HSE06 DFPT permittivity and Born charges with their ground state (36 atoms, 32 k-points, spin-polarised): 55 min on 32 vCPUs (Intel Xeon).", "Together these used 31 vCPU-hours."]}}